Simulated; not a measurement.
{"formula": "C6H7NO6S2", "space_group": "P-1", "property": "band gap", "method": {"name": "HSE06, without phonons or spin–orbit coupling, but for the values that name the coupling", "program": "dft", "known_error": "In our tests on crystals of molecules or rare-gas atoms, HSE06's gap was 2 to 4.6 eV narrower than our G₀W₀'s and 3.8 narrower than one measured band gap, though 0.3 above one edge of absorption."}, "notes": ["Coordinates of k are in the reciprocal axes of the conventional cell."], "values": {"band_gap_eV": 4.97, "gap_type": "indirect, but nearly direct", "valence_top_at": "zone-boundary point k = (−0.5, 0.5, 0.5)", "conduction_bottom_at": "zone-boundary point k = (0.5, −0.5, 0)", "least_direct_gap_eV": 4.98, "least_direct_gap_at": "zone-boundary point k = (0.5, −0.5, 0)", "band_gap_with_spin_orbit_eV": 4.97}, "structure": {"cell": {"a": 7.128, "b": 8.116, "c": 8.27, "alpha": 93.73, "beta": 107.46, "gamma": 92.96}, "sites": [["C", "2i", 0.1737, 0.2807, 0.4203], ["C", "2i", 0.199, 0.3234, 0.5906], ["C", "2i", 0.206, 0.3982, 0.3138], ["C", "2i", 0.2556, 0.4884, 0.6512], ["C", "2i", 0.2625, 0.5622, 0.3733], ["C", "2i", 0.2854, 0.6059, 0.5443], ["H", "2i", 0.177, 0.231, 0.6732], ["H", "2i", 0.2915, 0.6523, 0.2912], ["H", "2i", 0.279, 0.5242, 0.7846], ["H", "2i", 0.2895, 0.7775, 0.0224], ["H", "2i", 0.3304, 0.7329, 0.5946], ["H", "2i", 0.4253, -0.0129, 0.1696], ["H", "2i", 0.5105, 0.7707, 0.0363], ["O", "2i", 0.0335, 0.6822, 0.9978], ["O", "2i", 0.1169, 0.928, 0.7678], ["O", "2i", 0.1842, 0.9521, 0.4066], ["O", "2i", 0.3216, 0.3705, 0.037], ["O", "2i", 0.4049, 0.1, 0.2192], ["O", "2i", 0.4216, 0.806, 0.0982], ["N", "2i", 0.2004, 0.1099, 0.149], ["S", "2i", 0.0925, 0.0828, 0.312], ["S", "2i", 0.1684, 0.3134, 0.1036]], "relaxed_in": "r²SCAN+rVV10", "starting_structure": "a measured one from the Crystallography Open Database"}, "ground_state": {"method": "r²SCAN+rVV10", "program": "dft", "energy_above_hull_meV_per_atom": 357, "band_gap_eV": 4.14, "magnetic_order": "none"}, "notes_on_the_results": {"notes": ["Spin–orbit coupling doesn't change the gap in r²SCAN on this structure, and so is taken not to change HSE06's."]}, "run_times": {"this_property": ["HSE06 single point with band energies (44 atoms, 18 k-points, bands at 6 k-points): 27 s on 16 vCPUs (AMD EPYC).", "r²SCAN single point, 2 runs (44 atoms): 8 s (24 k-points) and 12 s (96 k-points) on 16 vCPUs (AMD EPYC).", "r²SCAN single point with band energies, 3 runs (44 atoms, 24 k-points): from 9 s (bands at 15 k-points) to 21 s (bands at 108 k-points) on 16 vCPUs (AMD EPYC), summing to 45 s.", "r²SCAN+SOC single point with band energies (44 atoms, 24 k-points, with a search for the band edges over many further k-points): 22 s on 16 vCPUs (AMD EPYC).", "Together these used 30 vCPU-minutes.", "Of these, the runs added for a study of the band edges with spin–orbit coupling (methods run: r²SCAN, r²SCAN+SOC) used 23 vCPU-minutes.", "A calculation may also rest on runs that weren't added for it."]}}